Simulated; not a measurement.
{"material": "amorphous Lu₂Si₂O₇ on 4H-SiC", "family": "amorphous insulators on GaN and silicon carbide", "design": {"channel": "4H-SiC", "host": "Si", "guest": "Lu", "share": 0.5, "nitrogen": 0}, "what": "one cell of amorphous Lu₂Si₂O₇", "formula": "Lu20O70Si20", "method": "Quenched from the melt with the learned potential PET-MAD, which also gave the vibrations, and relaxed with its cell in r²SCAN (our DFT code). The gap with vibrations is from one snapshot, so its difference from the gap at rest is noisy. A gap is at Γ. It passes over one filled level for every 20 anions, and up to as many empty ones that are spread over fewer than ten atoms. The optical permittivity is from r²SCAN in VASP.", "check_against_measurements": {"summary": "Barriers for holes were compared with 18 photoemission values from three groups, mostly of simple oxides on GaN. A change of insulator within one group's values was 0.63 eV off, against 1.03 eV for predicting no change, but among the metal oxides alone it was hardly better than predicting no change. Barriers for electrons failed the same check (1.6 eV off, no better than no change), and oxynitrides, the interface's own dipole and the other properties are unchecked.", "properties": {"barrier for holes": {"bar": "missed, with an error in a change of 0.63 eV, where 0.5 was allowed and predicting no change gives 1.03", "least_change_taken_as_resolved": "0.65 eV"}}, "failed": {"barrier for electrons": "an error in a change of 1.63 eV, against a bar of 0.50 and 1.60 for predicting no change"}}, "known_limit": "Against 12 measured cases on GaN and SiC, ten of this method's conduction edges were within about 0.8 eV, as often high as low. MgO's was about 3 eV too low, and that of an oxide of Al and Ti 1.5 eV too high. So a change in the barrier for electrons between insulators was no better than predicting none.", "caveats": ["By our own rule, a cell is partly crystallised if its cations' strongest Bragg peak is over half a perfect crystal's. Glassy ones have 0.15 to 0.4 of it, and some lie between.", "The hybrid's gaps of these glasses can miss those of real films by about 2 eV either way. Silica's is 9.9 eV against a measured 8.9 (Afanas'ev and Stesmans, 2000), and MgO's barriers on GaN are 2.3 eV for holes and 0.1 for electrons, against a measured 1.2 and 2.8 (Supardan and colleagues, 2019)."], "quench_ps": 13.8, "partly_crystallised": false, "density_g_cm3": 5.765, "optical_permittivity_zz": 2.922, "gap_ev": {"r2scan": 4.772, "hse06": 5.967, "dielectric_dependent_pbe0": 7.624, "dielectric_dependent_pbe0_with_vibrations": 7.508}, "cations": {"Lu": {"anions_around": 6.45, "median_bond_angstrom": 2.26}, "Si": {"anions_around": 4.0, "median_bond_angstrom": 1.626}}, "largest_force_left_ev_angstrom": 0.02, "structure_from_learned_potential": {"lattice_angstrom": [[11.467, 0.0, 0.0], [0.0, 11.467, 0.0], [0.0, 0.0, 11.467]], "sites_fractional": [["Lu", 0.4985, 0.9914, 0.6708], ["O", 0.105, 0.4505, 0.454], ["O", 0.4964, 0.2761, 0.2736], ["Si", 0.8789, 0.8763, 0.095], ["O", 0.766, 0.2151, 0.2642], ["Si", 0.7675, 0.9808, 0.5357], ["O", 0.4825, 0.809, 0.6918], ["O", 0.3093, 0.9312, 0.1529], ["Si", 0.862, 0.9474, 0.8559], ["O", 0.7982, 0.6007, 0.1049], ["O", 0.0376, 0.6266, 0.2868], ["O", 0.9095, 0.8599, 0.9577], ["O", 0.8674, 0.0784, 0.55], ["Si", 0.3291, 0.5057, 0.857], ["O", 0.0789, 0.1164, 0.514], ["Lu", 0.6702, 0.7212, 0.4699], ["O", 0.9727, 0.8015, 0.1659], ["Si", 0.6348, 0.0425, 0.9333], ["O", 0.2501, 0.2016, 0.083], ["O", 0.7623, 0.6778, 0.3187], ["Si", 0.1917, 0.0357, 0.4862], ["O", 0.5418, 0.3561, 0.5036], ["O", 0.1844, 0.7374, 0.1736], ["Si", 0.9033, 0.3724, 0.6583], ["O", 0.3909, 0.7565, 0.0565], ["Lu", 0.4094, 0.2287, 0.4603], ["O", 0.6696, 0.9807, 0.6336], ["Lu", 0.9326, 0.1911, 0.4092], ["O", 0.4418, 0.5192, 0.2176], ["Si", 0.1532, 0.8381, 0.8314], ["O", 0.3865, 0.197, 0.6591], ["O", 0.3414, 0.6278, 0.6314], ["Si", 0.3788, 0.725, 0.7297], ["Lu", 0.1477, 0.1213, 0.938], ["Si", 0.4083, 0.6124, 0.3232], ["O", 0.0959, 0.0178, 0.0833], ["Lu", 0.1786, 0.7362, 0.3783], ["Lu", 0.8532, 0.2532, 0.9269], ["O", 0.5109, 0.5881, 0.4209], ["O", 0.948, 0.3525, 0.2812], ["O", 0.9014, 0.9143, 0.7255], ["O", 0.8725, 0.0137, 0.1299], ["Lu", 0.4941, 0.8655, 0.185], ["O", 0.588, 0.6933, 0.1655], ["O", 0.5667, 0.9962, 0.0477], ["Si", 0.7639, 0.491, 0.0208], ["Lu", 0.22, 0.0814, 0.218], ["O", 0.9078, 0.343, 0.5204], ["O", 0.272, 0.3344, 0.3159], ["O", 0.6337, 0.5088, 0.9766], ["Lu", 0.4753, 0.4896, 0.61], ["Lu", 0.6056, 0.1652, 0.1548], ["O", 0.7098, 0.026, 0.4112], ["Lu", 0.579, 0.4241, 0.3422], ["O", 0.3066, 0.4064, 0.5323], ["O", 0.5665, 0.8533, 0.3852], ["Lu", 0.9309, 0.5095, 0.3954], ["O", 0.2805, 0.5633, 0.3724], ["O", 0.196, 0.5217, 0.8154], ["O", 0.9093, 0.2594, 0.7427], ["O", 0.4082, 0.414, 0.7797], ["Si", 0.816, 0.3431, 0.2358], ["Si", 0.9881, 0.0962, 0.1336], ["O", 0.1469, 0.1967, 0.7434], ["O", 0.3164, 0.1072, 0.8452], ["O", 0.5528, 0.0885, 0.8262], ["O", 0.526, 0.0363, 0.2671], ["O", 0.49, 0.2583, 0.0359], ["Si", 0.0502, 0.6825, 0.1568], ["Lu", 0.0006, 0.5759, 0.8658], ["O", 0.2573, 0.0249, 0.6167], ["O", 0.6307, 0.6019, 0.6326], ["O", 0.0882, 0.6811, 0.5354], ["O", 0.4039, 0.633, 0.8447], ["O", 0.4937, 0.0578, 0.4923], ["Si", 0.2658, 0.815, 0.0833], ["O", 0.7559, 0.4444, 0.3162], ["Lu", 0.1666, 0.5349, 0.6221], ["Lu", 0.4501, 0.2393, 0.8605], ["O", 0.7531, 0.8265, 0.1336], ["Lu", 0.3615, 0.3389, 0.1425], ["O", 0.3744, 0.7453, 0.3044], ["Lu", 0.9395, 0.7547, 0.6304], ["O", 0.9846, 0.2091, 0.0473], ["O", 0.1658, 0.912, 0.4258], ["O", 0.8098, 0.8447, 0.5179], ["O", 0.8615, 0.4549, 0.9248], ["Si", 0.2693, 0.1343, 0.7112], ["O", 0.3464, 0.4707, 0.9937], ["O", 0.8406, 0.6469, 0.7546], ["Si", 0.2352, 0.429, 0.4096], ["O", 0.0329, 0.1206, 0.2652], ["O", 0.7041, 0.1591, 0.9797], ["O", 0.7751, 0.4315, 0.6863], ["O", 0.2749, 0.1082, 0.3969], ["Si", 0.7652, 0.57, 0.662], ["O", 0.2715, 0.8097, 0.7601], ["O", 0.1874, 0.8247, 0.9684], ["Lu", 0.9932, 0.0903, 0.6911], ["O", 0.7736, 0.368, 0.1003], ["O", 0.0029, 0.469, 0.6946], ["Lu", 0.4852, 0.5977, 0.0377], ["O", 0.9154, 0.0784, 0.8715], ["O", 0.8317, 0.6058, 0.5375], ["O", 0.1151, 0.9719, 0.8122], ["Si", 0.5729, 0.9947, 0.3935], ["O", 0.0398, 0.6089, 0.0415], ["O", 0.7226, 0.9473, 0.8784], ["Si", 0.728, 0.6958, 0.1854], ["O", 0.0601, 0.7395, 0.7879]]}, "structure_after_r2scan": {"lattice_angstrom": [[11.783, -0.264, 0.109], [-0.264, 11.297, -0.115], [0.109, -0.115, 11.221]], "sites_fractional": [["Lu", 0.4896, 0.9874, 0.6524], ["O", 0.114, 0.4176, 0.4479], ["O", 0.5154, 0.3038, 0.267], ["Si", 0.8835, 0.8766, 0.1116], ["O", 0.7764, 0.2094, 0.2669], ["Si", 0.774, 0.9622, 0.536], ["O", 0.4722, 0.7947, 0.656], ["O", 0.3029, 0.945, 0.1608], ["Si", 0.8519, 0.9354, 0.8607], ["O", 0.7759, 0.6022, 0.1211], ["O", 0.0303, 0.6319, 0.2885], ["O", 0.8821, 0.8473, 0.969], ["O", 0.8601, 0.0696, 0.5737], ["Si", 0.3221, 0.5062, 0.8591], ["O", 0.0762, 0.0908, 0.5177], ["Lu", 0.632, 0.7437, 0.5017], ["O", 0.9917, 0.8172, 0.1642], ["Si", 0.6307, 0.0376, 0.9215], ["O", 0.2604, 0.2195, 0.078], ["O", 0.6802, 0.6569, 0.3308], ["Si", 0.1934, 0.0235, 0.4931], ["O", 0.5463, 0.3717, 0.5031], ["O", 0.1856, 0.7359, 0.1749], ["Si", 0.8982, 0.3616, 0.6606], ["O", 0.3839, 0.7696, 0.0555], ["Lu", 0.4271, 0.2342, 0.446], ["O", 0.6548, 0.9292, 0.6049], ["Lu", 0.9123, 0.1686, 0.4093], ["O", 0.4597, 0.5403, 0.2143], ["Si", 0.156, 0.8433, 0.8307], ["O", 0.3961, 0.2011, 0.6492], ["O", 0.3172, 0.6223, 0.6252], ["Si", 0.3652, 0.7241, 0.7174], ["Lu", 0.1605, 0.1417, 0.9384], ["Si", 0.4042, 0.6156, 0.3262], ["O", 0.1044, 0.0336, 0.082], ["Lu", 0.1806, 0.7211, 0.3805], ["Lu", 0.8581, 0.25, 0.9312], ["O", 0.4866, 0.5976, 0.4402], ["O", 0.9526, 0.3609, 0.2642], ["O", 0.9004, 0.8987, 0.7306], ["O", 0.8829, 0.0194, 0.1331], ["Lu", 0.4841, 0.8839, 0.188], ["O", 0.5899, 0.7346, 0.1336], ["O", 0.5626, 0.001, 0.0416], ["Si", 0.7484, 0.4898, 0.0297], ["Lu", 0.2204, 0.1075, 0.2226], ["O", 0.9095, 0.325, 0.5212], ["O", 0.2827, 0.3109, 0.3062], ["O", 0.6245, 0.5056, 0.9789], ["Lu", 0.4658, 0.4933, 0.6104], ["Lu", 0.6145, 0.1885, 0.1435], ["O", 0.7347, 0.0248, 0.4087], ["Lu", 0.5976, 0.4609, 0.3471], ["O", 0.313, 0.3948, 0.5236], ["O", 0.5615, 0.8708, 0.3803], ["Lu", 0.951, 0.4982, 0.4061], ["O", 0.2786, 0.5451, 0.3538], ["O", 0.1923, 0.5113, 0.8204], ["O", 0.9122, 0.252, 0.7482], ["O", 0.3996, 0.4131, 0.7821], ["Si", 0.8198, 0.3445, 0.2431], ["Si", 0.9969, 0.1056, 0.1328], ["O", 0.1581, 0.2029, 0.7366], ["O", 0.3234, 0.1224, 0.8433], ["O", 0.552, 0.0754, 0.81], ["O", 0.5501, 0.0584, 0.2657], ["O", 0.4947, 0.2647, 0.0253], ["Si", 0.0499, 0.6896, 0.1579], ["Lu", 0.9883, 0.5789, 0.8653], ["O", 0.2652, 0.0226, 0.6211], ["O", 0.6346, 0.5939, 0.6375], ["O", 0.0793, 0.6446, 0.5283], ["O", 0.3979, 0.6376, 0.8331], ["O", 0.5269, 0.0823, 0.4919], ["Si", 0.2627, 0.8247, 0.0863], ["O", 0.7715, 0.4397, 0.3385], ["Lu", 0.1614, 0.509, 0.6225], ["Lu", 0.4689, 0.2434, 0.846], ["O", 0.7772, 0.8278, 0.1909], ["Lu", 0.3809, 0.354, 0.1362], ["O", 0.3688, 0.748, 0.3119], ["Lu", 0.9425, 0.7423, 0.6213], ["O", 0.9942, 0.2177, 0.0441], ["O", 0.1664, 0.8902, 0.4479], ["O", 0.8186, 0.8307, 0.5074], ["O", 0.8496, 0.4557, 0.9363], ["Si", 0.2782, 0.1431, 0.7071], ["O", 0.3467, 0.4864, 0.9989], ["O", 0.8396, 0.6408, 0.7558], ["Si", 0.2417, 0.4087, 0.4013], ["O", 0.0364, 0.1325, 0.2693], ["O", 0.6995, 0.1622, 0.9609], ["O", 0.7732, 0.418, 0.687], ["O", 0.2818, 0.096, 0.4043], ["Si", 0.7656, 0.5592, 0.6594], ["O", 0.278, 0.8218, 0.7612], ["O", 0.1854, 0.83, 0.9705], ["Lu", 0.9982, 0.0825, 0.6997], ["O", 0.7522, 0.3657, 0.1137], ["O", 0.9958, 0.4625, 0.6985], ["Lu", 0.4878, 0.62, 0.0235], ["O", 0.9069, 0.0687, 0.8791], ["O", 0.8383, 0.5909, 0.5373], ["O", 0.1178, 0.9769, 0.8141], ["Si", 0.5968, 0.0109, 0.3889], ["O", 0.0287, 0.6123, 0.0421], ["O", 0.7136, 0.9386, 0.8688], ["Si", 0.7064, 0.7025, 0.1984], ["O", 0.0666, 0.7391, 0.7823]]}, "run_times": ["r²SCAN and HSE06 on the channel's crystal in our DFT code (8 atoms): 8 s on 16 vCPUs (Intel Xeon).", "melt, quench and vibrations of the glass with PET-MAD, 6 runs (110 atoms): 1,744 to 3,877 s each on 4 vCPUs (AMD EPYC).", "r²SCAN relaxation of the glass in our DFT code, 6 runs (110 atoms): 116 to 485 s each on 16 vCPUs (AMD EPYC, Intel Xeon).", "levels of the glass in our DFT code, once with HSE06 and twice with dielectric-dependent PBE0, 6 runs (110 atoms): 393 to 853 s each on 16 vCPUs (AMD EPYC, Intel Xeon).", "melt and quench of the insulator on the channel with PET-MAD, 10 runs (279 atoms): 1,204 to 2,009 s each on 16 vCPUs (AMD EPYC).", "r²SCAN relaxation of the stack in our DFT code, 10 runs (375 atoms): 224 to 654 s each on 16 vCPUs (AMD EPYC, Intel Xeon)."]}